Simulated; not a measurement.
{"material": "amorphous Zr₀.₈La₀.₂O₁.₉ on 4H-SiC", "family": "amorphous insulators on GaN and silicon carbide", "design": {"channel": "4H-SiC", "host": "Zr", "guest": "La", "share": 0.2, "nitrogen": 0}, "what": "one periodic stack of amorphous Zr₀.₈La₀.₂O₁.₉ and 4H-SiC(0001), with two interfaces", "formula": "La6Zr24C120H24O69Si120", "method": "Quenched from the melt with the learned potential PET-MAD, and partly relaxed in r²SCAN with the channel's inner planes held. The barriers use this stack's line-up, HSE06 edges for the channel, and dielectric-dependent PBE0 edges for the vibrating glass. The channel is two mirrored halves, whose backs are capped with hydrogen and face each other across a gap.", "check_against_measurements": {"summary": "Barriers for holes were compared with 18 photoemission values from three groups, mostly of simple oxides on GaN. A change of insulator within one group's values was 0.63 eV off, against 1.03 eV for predicting no change, but among the metal oxides alone it was hardly better than predicting no change. Barriers for electrons failed the same check (1.6 eV off, no better than no change), and oxynitrides, the interface's own dipole and the other properties are unchecked.", "properties": {"barrier for holes": {"bar": "missed, with an error in a change of 0.63 eV, where 0.5 was allowed and predicting no change gives 1.03", "least_change_taken_as_resolved": "0.65 eV"}}, "failed": {"barrier for electrons": "an error in a change of 1.63 eV, against a bar of 0.50 and 1.60 for predicting no change"}}, "known_limit": "Against 12 measured cases on GaN and SiC, ten of this method's conduction edges were within about 0.8 eV, as often high as low. MgO's was about 3 eV too low, and that of an oxide of Al and Ti 1.5 eV too high. So a change in the barrier for electrons between insulators was no better than predicting none.", "caveats": ["By our own rule, a cell is partly crystallised if its cations' strongest Bragg peak is over half a perfect crystal's. Glassy ones have 0.15 to 0.4 of it, and some lie between.", "The hybrid's gaps of these glasses can miss those of real films by about 2 eV either way. Silica's is 9.9 eV against a measured 8.9 (Afanas'ev and Stesmans, 2000), and MgO's barriers on GaN are 2.3 eV for holes and 0.1 for electrons, against a measured 1.2 and 2.8 (Supardan and colleagues, 2019)."], "quench_ps": 13.8, "partly_crystallised": false, "strongest_bragg_peak_of_the_cations": 0.497, "barriers_ev": {"electrons": 0.813, "holes": 1.758}, "r2scan_gap_at_one_k_point_ev": 1.476, "largest_force_left_ev_angstrom": 0.071, "structure_from_learned_potential": {"lattice_angstrom": [[9.228, 5.328, 0.0], [-9.228, 5.328, 0.0], [0.0, 0.0, 43.99]], "sites_fractional": [["Si", 0.0029, 0.5009, 0.6237], ["Si", 0.1678, 0.8362, 0.6241], ["Si", 0.9969, 0.0008, 0.6231], ["Si", 0.1665, 0.3319, 0.622], ["Si", 0.3327, 0.6668, 0.6234], ["Si", 0.3324, 0.1679, 0.6241], ["Si", 0.5043, 0.5005, 0.6242], ["Si", 0.665, 0.8272, 0.6221], ["Si", 0.5061, 0.0003, 0.6235], ["Si", 0.6696, 0.3376, 0.6228], ["Si", 0.8392, 0.6685, 0.6211], ["Si", 0.8342, 0.1721, 0.6237], ["C", 0.1673, 0.6679, 0.6092], ["C", 0.3373, 0.0027, 0.6099], ["C", 0.1655, 0.1653, 0.6087], ["C", 0.3355, 0.5001, 0.6097], ["C", 0.5002, 0.8306, 0.6087], ["C", 0.5, 0.3334, 0.6095], ["C", 0.6683, 0.6646, 0.608], ["C", 0.83, 0.001, 0.6097], ["C", 0.6691, 0.1699, 0.609], ["C", 0.8374, 0.5007, 0.6083], ["C", 0.0028, 0.8381, 0.6085], ["C", 0.0011, 0.3339, 0.6087], ["Si", 0.1666, 0.6669, 0.5661], ["Si", 0.3341, 0.0007, 0.5665], ["Si", 0.1665, 0.166, 0.5657], ["Si", 0.334, 0.5002, 0.5661], ["Si", 0.4996, 0.8326, 0.5658], ["Si", 0.4998, 0.3332, 0.5661], ["Si", 0.6664, 0.666, 0.5655], ["Si", 0.8325, 0.0003, 0.566], ["Si", 0.667, 0.1673, 0.5659], ["Si", 0.8343, 0.4999, 0.5656], ["Si", 0.0009, 0.8346, 0.5657], ["Si", 0.9998, 0.3333, 0.5657], ["C", 0.1667, 0.5, 0.5515], ["C", 0.3333, 0.8333, 0.5515], ["C", 0.1667, 1.0, 0.5515], ["C", 0.3333, 0.3333, 0.5515], ["C", 0.5, 0.6667, 0.5515], ["C", 0.5, 0.1667, 0.5515], ["C", 0.6667, 0.5, 0.5515], ["C", 0.8333, 0.8333, 0.5515], ["C", 0.6667, 1.0, 0.5515], ["C", 0.8333, 0.3333, 0.5515], ["C", 0.0, 0.6667, 0.5515], ["C", 0.0, 0.1667, 0.5515], ["Si", 0.1667, 0.5, 0.5085], ["Si", 0.3333, 0.8333, 0.5085], ["Si", 0.1667, 1.0, 0.5085], ["Si", 0.3333, 0.3333, 0.5085], ["Si", 0.5, 0.6667, 0.5085], ["Si", 0.5, 0.1667, 0.5085], ["Si", 0.6667, 0.5, 0.5085], ["Si", 0.8333, 0.8333, 0.5085], ["Si", 0.6667, 1.0, 0.5085], ["Si", 0.8333, 0.3333, 0.5085], ["Si", 0.0, 0.6667, 0.5085], ["Si", 0.0, 0.1667, 0.5085], ["C", 0.1667, 0.6667, 0.4942], ["C", 0.3333, 0.0, 0.4942], ["C", 0.1667, 0.1667, 0.4942], ["C", 0.3333, 0.5, 0.4942], ["C", 0.5, 0.8333, 0.4942], ["C", 0.5, 0.3333, 0.4942], ["C", 0.6667, 0.6667, 0.4942], ["C", 0.8333, 0.0, 0.4942], ["C", 0.6667, 0.1667, 0.4942], ["C", 0.8333, 0.5, 0.4942], ["C", 0.0, 0.8333, 0.4942], ["C", 0.0, 0.3333, 0.4942], ["Si", 0.1667, 0.6667, 0.4512], ["Si", 0.3333, 0.0, 0.4512], ["Si", 0.1667, 0.1667, 0.4512], ["Si", 0.3333, 0.5, 0.4512], ["Si", 0.5, 0.8333, 0.4512], ["Si", 0.5, 0.3333, 0.4512], ["Si", 0.6667, 0.6667, 0.4512], ["Si", 0.8333, 0.0, 0.4512], ["Si", 0.6667, 0.1667, 0.4512], ["Si", 0.8333, 0.5, 0.4512], ["Si", 0.0, 0.8333, 0.4512], ["Si", 0.0, 0.3333, 0.4512], ["C", 1.0, 0.5, 0.4371], ["C", 0.1667, 0.8333, 0.4371], ["C", 0.0, 0.0, 0.4371], ["C", 0.1667, 0.3333, 0.4371], ["C", 0.3333, 0.6667, 0.4371], ["C", 0.3333, 0.1667, 0.4371], ["C", 0.5, 0.5, 0.4371], ["C", 0.6667, 0.8333, 0.4371], ["C", 0.5, 1.0, 0.4371], ["C", 0.6667, 0.3333, 0.4371], ["C", 0.8333, 0.6667, 0.4371], ["C", 0.8333, 0.1667, 0.4371], ["Si", 1.0, 0.5, 0.394], ["Si", 0.1667, 0.8333, 0.394], ["Si", 0.0, 0.0, 0.394], ["Si", 0.1667, 0.3333, 0.394], ["Si", 0.3333, 0.6667, 0.394], ["Si", 0.3333, 0.1667, 0.394], ["Si", 0.5, 0.5, 0.394], ["Si", 0.6667, 0.8333, 0.394], ["Si", 0.5, 1.0, 0.394], ["Si", 0.6667, 0.3333, 0.394], ["Si", 0.8333, 0.6667, 0.394], ["Si", 0.8333, 0.1667, 0.394], ["C", 0.1667, 0.6667, 0.3797], ["C", 0.3333, 0.0, 0.3797], ["C", 0.1667, 0.1667, 0.3797], ["C", 0.3333, 0.5, 0.3797], ["C", 0.5, 0.8333, 0.3797], ["C", 0.5, 0.3333, 0.3797], ["C", 0.6667, 0.6667, 0.3797], ["C", 0.8333, 0.0, 0.3797], ["C", 0.6667, 0.1667, 0.3797], ["C", 0.8333, 0.5, 0.3797], ["C", 0.0, 0.8333, 0.3797], ["C", 0.0, 0.3333, 0.3797], ["H", 0.1667, 0.6667, 0.3554], ["H", 0.3333, 0.0, 0.3554], ["H", 0.1667, 0.1667, 0.3554], ["H", 0.3333, 0.5, 0.3554], ["H", 0.5, 0.8333, 0.3554], ["H", 0.5, 0.3333, 0.3554], ["H", 0.6667, 0.6667, 0.3554], ["H", 0.8333, 0.0, 0.3554], ["H", 0.6667, 0.1667, 0.3554], ["H", 0.8333, 0.5, 0.3554], ["H", 0.0, 0.8333, 0.3554], ["H", 0.0, 0.3333, 0.3554], ["Si", 0.9936, 0.4962, 0.9993], ["Si", 0.1651, 0.8348, 0.0074], ["Si", 0.9959, 0.0037, 0.9988], ["Si", 0.168, 0.338, 0.0007], ["Si", 0.335, 0.6686, 0.9987], ["Si", 0.3313, 0.1716, 0.9987], ["Si", 0.4999, 0.5035, 0.0019], ["Si", 0.6667, 0.8343, 0.0007], ["Si", 0.5001, 0.9996, 0.9982], ["Si", 0.6652, 0.3338, 0.0001], ["Si", 0.829, 0.6651, 0.0004], ["Si", 0.8324, 0.1671, 0.0005], ["C", 0.1644, 0.6656, 0.013], ["C", 0.3331, 0.0033, 0.013], ["C", 0.1648, 0.1682, 0.0137], ["C", 0.333, 0.5036, 0.0151], ["C", 0.4981, 0.8338, 0.0139], ["C", 0.4984, 0.3339, 0.0142], ["C", 0.6662, 0.6681, 0.0155], ["C", 0.832, 0.0014, 0.015], ["C", 0.6645, 0.1661, 0.0141], ["C", 0.8324, 0.5004, 0.0145], ["C", 0.9981, 0.8355, 0.0135], ["C", 0.9995, 0.3347, 0.0144], ["Si", 0.1663, 0.6657, 0.0575], ["Si", 0.3342, 0.0015, 0.0575], ["Si", 0.1663, 0.1673, 0.0569], ["Si", 0.3336, 0.501, 0.0575], ["Si", 0.5, 0.8334, 0.0569], ["Si", 0.4997, 0.3334, 0.0572], ["Si", 0.6663, 0.6667, 0.0577], ["Si", 0.8331, 0.0007, 0.0574], ["Si", 0.6663, 0.1661, 0.057], ["Si", 0.8328, 0.4995, 0.0572], ["Si", 0.9991, 0.8339, 0.0577], ["Si", 0.9995, 0.3332, 0.0573], ["C", 0.1667, 0.5, 0.0714], ["C", 0.3333, 0.8333, 0.0714], ["C", 0.1667, 1.0, 0.0714], ["C", 0.3333, 0.3333, 0.0714], ["C", 0.5, 0.6667, 0.0714], ["C", 0.5, 0.1667, 0.0714], ["C", 0.6667, 0.5, 0.0714], ["C", 0.8333, 0.8333, 0.0714], ["C", 0.6667, 1.0, 0.0714], ["C", 0.8333, 0.3333, 0.0714], ["C", 0.0, 0.6667, 0.0714], ["C", 0.0, 0.1667, 0.0714], ["Si", 0.1667, 0.5, 0.1145], ["Si", 0.3333, 0.8333, 0.1145], ["Si", 0.1667, 1.0, 0.1145], ["Si", 0.3333, 0.3333, 0.1145], ["Si", 0.5, 0.6667, 0.1145], ["Si", 0.5, 0.1667, 0.1145], ["Si", 0.6667, 0.5, 0.1145], ["Si", 0.8333, 0.8333, 0.1145], ["Si", 0.6667, 1.0, 0.1145], ["Si", 0.8333, 0.3333, 0.1145], ["Si", 0.0, 0.6667, 0.1145], ["Si", 0.0, 0.1667, 0.1145], ["C", 0.1667, 0.6667, 0.1288], ["C", 0.3333, 0.0, 0.1288], ["C", 0.1667, 0.1667, 0.1288], ["C", 0.3333, 0.5, 0.1288], ["C", 0.5, 0.8333, 0.1288], ["C", 0.5, 0.3333, 0.1288], ["C", 0.6667, 0.6667, 0.1288], ["C", 0.8333, 0.0, 0.1288], ["C", 0.6667, 0.1667, 0.1288], ["C", 0.8333, 0.5, 0.1288], ["C", 0.0, 0.8333, 0.1288], ["C", 0.0, 0.3333, 0.1288], ["Si", 0.1667, 0.6667, 0.1717], ["Si", 0.3333, 0.0, 0.1717], ["Si", 0.1667, 0.1667, 0.1717], ["Si", 0.3333, 0.5, 0.1717], ["Si", 0.5, 0.8333, 0.1717], ["Si", 0.5, 0.3333, 0.1717], ["Si", 0.6667, 0.6667, 0.1717], ["Si", 0.8333, 0.0, 0.1717], ["Si", 0.6667, 0.1667, 0.1717], ["Si", 0.8333, 0.5, 0.1717], ["Si", 0.0, 0.8333, 0.1717], ["Si", 0.0, 0.3333, 0.1717], ["C", 1.0, 0.5, 0.1859], ["C", 0.1667, 0.8333, 0.1859], ["C", 0.0, 0.0, 0.1859], ["C", 0.1667, 0.3333, 0.1859], ["C", 0.3333, 0.6667, 0.1859], ["C", 0.3333, 0.1667, 0.1859], ["C", 0.5, 0.5, 0.1859], ["C", 0.6667, 0.8333, 0.1859], ["C", 0.5, 1.0, 0.1859], ["C", 0.6667, 0.3333, 0.1859], ["C", 0.8333, 0.6667, 0.1859], ["C", 0.8333, 0.1667, 0.1859], ["Si", 1.0, 0.5, 0.2289], ["Si", 0.1667, 0.8333, 0.2289], ["Si", 0.0, 0.0, 0.2289], ["Si", 0.1667, 0.3333, 0.2289], ["Si", 0.3333, 0.6667, 0.2289], ["Si", 0.3333, 0.1667, 0.2289], ["Si", 0.5, 0.5, 0.2289], ["Si", 0.6667, 0.8333, 0.2289], ["Si", 0.5, 1.0, 0.2289], ["Si", 0.6667, 0.3333, 0.2289], ["Si", 0.8333, 0.6667, 0.2289], ["Si", 0.8333, 0.1667, 0.2289], ["C", 0.1667, 0.6667, 0.2433], ["C", 0.3333, 0.0, 0.2433], ["C", 0.1667, 0.1667, 0.2433], ["C", 0.3333, 0.5, 0.2433], ["C", 0.5, 0.8333, 0.2433], ["C", 0.5, 0.3333, 0.2433], ["C", 0.6667, 0.6667, 0.2433], ["C", 0.8333, 0.0, 0.2433], ["C", 0.6667, 0.1667, 0.2433], ["C", 0.8333, 0.5, 0.2433], ["C", 0.0, 0.8333, 0.2433], ["C", 0.0, 0.3333, 0.2433], ["H", 0.1667, 0.6667, 0.2676], ["H", 0.3333, 0.0, 0.2676], ["H", 0.1667, 0.1667, 0.2676], ["H", 0.3333, 0.5, 0.2676], ["H", 0.5, 0.8333, 0.2676], ["H", 0.5, 0.3333, 0.2676], ["H", 0.6667, 0.6667, 0.2676], ["H", 0.8333, 0.0, 0.2676], ["H", 0.6667, 0.1667, 0.2676], ["H", 0.8333, 0.5, 0.2676], ["H", 0.0, 0.8333, 0.2676], ["H", 0.0, 0.3333, 0.2676], ["O", 0.9074, 0.7666, 0.7688], ["Zr", 0.773, 0.9923, 0.6875], ["O", 0.0282, 0.44, 0.7163], ["O", 0.9987, 0.1231, 0.9034], ["O", 0.6784, 0.794, 0.7687], ["O", 0.3984, 0.9418, 0.7462], ["O", 0.2727, 0.5232, 0.7808], ["Zr", 0.794, 0.31, 0.9315], ["O", 0.6786, 0.3246, 0.8974], ["Zr", 0.8843, 0.9424, 0.7542], ["O", 0.6213, 0.3105, 0.8436], ["O", 0.0055, 0.486, 0.6612], ["O", 0.3096, 0.0978, 0.8085], ["O", 0.8358, 0.1709, 0.963], ["La", 0.4738, 0.8689, 0.9191], ["Zr", 0.2009, 0.4939, 0.6909], ["O", 0.5249, 0.9897, 0.6597], ["Zr", 0.1573, 0.5134, 0.9308], ["O", 0.3253, 0.6539, 0.7252], ["O", 0.7857, 0.519, 0.7103], ["Zr", 0.0839, 0.0005, 0.8212], ["O", 0.6189, 0.1915, 0.7056], ["O", 0.7967, 0.6154, 0.8407], ["La", 0.5069, 0.3296, 0.8025], ["Zr", 0.6621, 0.1689, 0.8655], ["O", 0.1154, 0.7461, 0.7364], ["Zr", 0.6442, 0.4797, 0.8716], ["Zr", 0.8419, 0.016, 0.9311], ["O", 0.1223, 0.172, 0.842], ["O", 0.2387, 0.0765, 0.7171], ["O", 0.9565, 0.1098, 0.7183], ["La", 0.0747, 0.6235, 0.8613], ["O", 0.8224, 0.6662, 0.9641], ["O", 0.4769, 0.2034, 0.7561], ["O", 0.8648, 0.9136, 0.8117], ["O", 0.8126, 0.8378, 0.7122], ["O", 0.7952, 0.0774, 0.7722], ["Zr", 0.743, 0.6805, 0.8033], ["O", 0.0328, 0.5387, 0.7789], ["O", 0.3244, 0.6611, 0.6611], ["O", 0.4588, 0.0001, 0.8751], ["O", 0.9886, 0.4814, 0.9619], ["O", 0.6805, 0.3523, 0.6598], ["Zr", 0.6545, 0.9221, 0.8052], ["O", 0.3308, 0.1873, 0.9617], ["O", 0.3191, 0.1782, 0.6615], ["O", 0.4652, 0.4651, 0.847], ["O", 0.3073, 0.7371, 0.8383], ["O", 0.6705, 0.8121, 0.6603], ["O", 0.7363, 0.5049, 0.7816], ["Zr", 0.4753, 0.6346, 0.7538], ["Zr", 0.3452, 0.3499, 0.9357], ["O", 0.092, 0.0599, 0.7731], ["O", 0.1856, 0.3589, 0.9636], ["La", 0.4856, 0.3103, 0.703], ["O", 0.7955, 0.6218, 0.9018], ["O", 0.3228, 0.6638, 0.9615], ["Zr", 0.1391, 0.1559, 0.691], ["O", 0.518, 0.4717, 0.9096], ["Zr", 0.8267, 0.3619, 0.6926], ["Zr", 0.7058, 0.6544, 0.6881], ["O", 0.98, 0.002, 0.9625], ["O", 0.8463, 0.672, 0.6578], ["O", 0.2121, 0.8505, 0.7924], ["O", 0.6744, 0.3361, 0.9634], ["O", 0.5946, 0.7532, 0.8326], ["O", 0.6367, 0.9614, 0.7196], ["O", 0.8061, 0.3185, 0.7462], ["Zr", 0.0524, 0.2719, 0.8701], ["O", 0.1626, 0.3273, 0.6597], ["O", 0.4893, 0.9923, 0.9619], ["O", 0.9849, 0.0139, 0.6607], ["O", 0.2231, 0.6856, 0.9044], ["O", 0.8339, 0.1812, 0.6623], ["O", 0.6708, 0.8327, 0.964], ["Zr", 0.3477, 0.9384, 0.8332], ["O", 0.6914, 0.8294, 0.9096], ["O", 0.5218, 0.5076, 0.6617], ["O", 0.2294, 0.3992, 0.9066], ["La", 0.3408, 0.8716, 0.6937], ["O", 0.1437, 0.884, 0.8496], ["O", 0.5135, 0.5475, 0.7915], ["Zr", 0.2686, 0.0209, 0.7606], ["Zr", 0.9035, 0.5815, 0.7518], ["O", 0.2388, 0.3495, 0.7149], ["O", 0.1729, 0.4667, 0.8477], ["Zr", 0.6828, 0.6564, 0.932], ["O", 0.8544, 0.1993, 0.8519], ["O", 0.4554, 0.7899, 0.7847], ["O", 0.9779, 0.4079, 0.9028], ["O", 0.572, 0.0489, 0.8196], ["O", 0.5519, 0.5517, 0.723], ["O", 0.1697, 0.8394, 0.6605], ["La", 0.023, 0.3217, 0.7618], ["Zr", 0.3797, 0.5816, 0.8259], ["O", 0.4976, 0.5093, 0.9644], ["Zr", 0.6243, 0.1152, 0.7461], ["Zr", 0.2367, 0.7079, 0.7667], ["O", 0.715, 0.1079, 0.9109]]}, "structure_after_r2scan": {"lattice_angstrom": [[9.228, 5.328, 0.0], [-9.228, 5.328, 0.0], [0.0, 0.0, 43.99]], "sites_fractional": [["Si", 0.0004, 0.4992, 0.6227], ["Si", 0.1666, 0.835, 0.6234], ["Si", 0.9983, 0.9992, 0.6224], ["Si", 0.1658, 0.3292, 0.6221], ["Si", 0.3312, 0.6637, 0.6234], ["Si", 0.3337, 0.1663, 0.6231], ["Si", 0.5044, 0.4997, 0.6241], ["Si", 0.6663, 0.8273, 0.6226], ["Si", 0.5008, 0.9985, 0.6235], ["Si", 0.6696, 0.3355, 0.6229], ["Si", 0.8386, 0.6663, 0.6205], ["Si", 0.8332, 0.1688, 0.6233], ["C", 0.1668, 0.6667, 0.609], ["C", 0.3351, 0.0009, 0.6089], ["C", 0.1662, 0.1642, 0.6084], ["C", 0.3348, 0.498, 0.6098], ["C", 0.5, 0.8296, 0.6094], ["C", 0.5009, 0.3329, 0.6093], ["C", 0.6681, 0.6644, 0.6081], ["C", 0.831, 0.9995, 0.6094], ["C", 0.6675, 0.1671, 0.6091], ["C", 0.8354, 0.4988, 0.6076], ["C", 0.0016, 0.8359, 0.608], ["C", 0.0007, 0.332, 0.6087], ["Si", 0.1666, 0.6667, 0.5661], ["Si", 0.3337, 0.0004, 0.5661], ["Si", 0.1665, 0.1658, 0.5656], ["Si", 0.3339, 0.4997, 0.5662], ["Si", 0.4997, 0.8324, 0.5662], ["Si", 0.5002, 0.3332, 0.5661], ["Si", 0.6663, 0.6659, 0.5655], ["Si", 0.8326, 0.9999, 0.566], ["Si", 0.6667, 0.1668, 0.5661], ["Si", 0.8337, 0.4995, 0.5654], ["Si", 0.0007, 0.8343, 0.5655], ["Si", 0.9998, 0.3329, 0.5658], ["C", 0.1667, 0.5, 0.5515], ["C", 0.3333, 0.8333, 0.5515], ["C", 0.1667, 1.0, 0.5515], ["C", 0.3333, 0.3333, 0.5515], ["C", 0.5, 0.6667, 0.5515], ["C", 0.5, 0.1667, 0.5515], ["C", 0.6667, 0.5, 0.5515], ["C", 0.8333, 0.8333, 0.5515], ["C", 0.6667, 1.0, 0.5515], ["C", 0.8333, 0.3333, 0.5515], ["C", 0.0, 0.6667, 0.5515], ["C", 0.0, 0.1667, 0.5515], ["Si", 0.1667, 0.5, 0.5085], ["Si", 0.3333, 0.8333, 0.5085], ["Si", 0.1667, 1.0, 0.5085], ["Si", 0.3333, 0.3333, 0.5085], ["Si", 0.5, 0.6667, 0.5085], ["Si", 0.5, 0.1667, 0.5085], ["Si", 0.6667, 0.5, 0.5085], ["Si", 0.8333, 0.8333, 0.5085], ["Si", 0.6667, 1.0, 0.5085], ["Si", 0.8333, 0.3333, 0.5085], ["Si", 0.0, 0.6667, 0.5085], ["Si", 0.0, 0.1667, 0.5085], ["C", 0.1667, 0.6667, 0.4942], ["C", 0.3333, 0.0, 0.4942], ["C", 0.1667, 0.1667, 0.4942], ["C", 0.3333, 0.5, 0.4942], ["C", 0.5, 0.8333, 0.4942], ["C", 0.5, 0.3333, 0.4942], ["C", 0.6667, 0.6667, 0.4942], ["C", 0.8333, 0.0, 0.4942], ["C", 0.6667, 0.1667, 0.4942], ["C", 0.8333, 0.5, 0.4942], ["C", 0.0, 0.8333, 0.4942], ["C", 0.0, 0.3333, 0.4942], ["Si", 0.1667, 0.6667, 0.4512], ["Si", 0.3333, 0.0, 0.4512], ["Si", 0.1667, 0.1667, 0.4512], ["Si", 0.3333, 0.5, 0.4512], ["Si", 0.5, 0.8333, 0.4512], ["Si", 0.5, 0.3333, 0.4512], ["Si", 0.6667, 0.6667, 0.4512], ["Si", 0.8333, 0.0, 0.4512], ["Si", 0.6667, 0.1667, 0.4512], ["Si", 0.8333, 0.5, 0.4512], ["Si", 0.0, 0.8333, 0.4512], ["Si", 0.0, 0.3333, 0.4512], ["C", 1.0, 0.5, 0.4371], ["C", 0.1667, 0.8333, 0.4371], ["C", 0.0, 0.0, 0.4371], ["C", 0.1667, 0.3333, 0.4371], ["C", 0.3333, 0.6667, 0.4371], ["C", 0.3333, 0.1667, 0.4371], ["C", 0.5, 0.5, 0.4371], ["C", 0.6667, 0.8333, 0.4371], ["C", 0.5, 1.0, 0.4371], ["C", 0.6667, 0.3333, 0.4371], ["C", 0.8333, 0.6667, 0.4371], ["C", 0.8333, 0.1667, 0.4371], ["Si", 1.0, 0.5, 0.394], ["Si", 0.1667, 0.8333, 0.394], ["Si", 0.0, 0.0, 0.394], ["Si", 0.1667, 0.3333, 0.394], ["Si", 0.3333, 0.6667, 0.394], ["Si", 0.3333, 0.1667, 0.394], ["Si", 0.5, 0.5, 0.394], ["Si", 0.6667, 0.8333, 0.394], ["Si", 0.5, 1.0, 0.394], ["Si", 0.6667, 0.3333, 0.394], ["Si", 0.8333, 0.6667, 0.394], ["Si", 0.8333, 0.1667, 0.394], ["C", 0.1667, 0.6667, 0.3797], ["C", 0.3333, 0.0, 0.3797], ["C", 0.1667, 0.1667, 0.3797], ["C", 0.3333, 0.5, 0.3797], ["C", 0.5, 0.8333, 0.3797], ["C", 0.5, 0.3333, 0.3797], ["C", 0.6667, 0.6667, 0.3797], ["C", 0.8333, 0.0, 0.3797], ["C", 0.6667, 0.1667, 0.3797], ["C", 0.8333, 0.5, 0.3797], ["C", 0.0, 0.8333, 0.3797], ["C", 0.0, 0.3333, 0.3797], ["H", 0.1667, 0.6667, 0.3554], ["H", 0.3333, 0.0, 0.3554], ["H", 0.1667, 0.1667, 0.3554], ["H", 0.3333, 0.5, 0.3554], ["H", 0.5, 0.8333, 0.3554], ["H", 0.5, 0.3333, 0.3554], ["H", 0.6667, 0.6667, 0.3554], ["H", 0.8333, 0.0, 0.3554], ["H", 0.6667, 0.1667, 0.3554], ["H", 0.8333, 0.5, 0.3554], ["H", 0.0, 0.8333, 0.3554], ["H", 0.0, 0.3333, 0.3554], ["Si", 0.9939, 0.4953, 0.9992], ["Si", 0.1652, 0.8342, 0.0071], ["Si", 0.9966, 0.0023, 0.999], ["Si", 0.1686, 0.3369, 0.0004], ["Si", 0.3349, 0.6679, 0.9988], ["Si", 0.3314, 0.17, 0.9986], ["Si", 0.5002, 0.5028, 0.0016], ["Si", 0.6662, 0.8336, 0.0001], ["Si", 0.5001, 0.9992, 0.9983], ["Si", 0.666, 0.3332, 0.9998], ["Si", 0.8303, 0.6648, 0.0004], ["Si", 0.833, 0.166, 0.0003], ["C", 0.1643, 0.665, 0.0129], ["C", 0.3333, 0.0025, 0.0131], ["C", 0.1652, 0.1674, 0.0137], ["C", 0.3335, 0.5029, 0.0149], ["C", 0.4984, 0.8333, 0.0138], ["C", 0.4991, 0.3335, 0.014], ["C", 0.6665, 0.6677, 0.0151], ["C", 0.8319, 0.0003, 0.0148], ["C", 0.6653, 0.1659, 0.0139], ["C", 0.8327, 0.4998, 0.0144], ["C", 0.9985, 0.8347, 0.0139], ["C", 0.0001, 0.3338, 0.0142], ["Si", 0.1661, 0.6656, 0.0575], ["Si", 0.3339, 0.0012, 0.0574], ["Si", 0.1662, 0.1671, 0.0567], ["Si", 0.3338, 0.5009, 0.0573], ["Si", 0.5002, 0.8332, 0.0567], ["Si", 0.4998, 0.3334, 0.0569], ["Si", 0.6662, 0.6665, 0.0574], ["Si", 0.833, 0.0004, 0.0572], ["Si", 0.6665, 0.166, 0.0567], ["Si", 0.8328, 0.4992, 0.0571], ["Si", 0.9992, 0.8337, 0.0577], ["Si", 0.9996, 0.3329, 0.057], ["C", 0.1667, 0.5, 0.0714], ["C", 0.3333, 0.8333, 0.0714], ["C", 0.1667, 1.0, 0.0714], ["C", 0.3333, 0.3333, 0.0714], ["C", 0.5, 0.6667, 0.0714], ["C", 0.5, 0.1667, 0.0714], ["C", 0.6667, 0.5, 0.0714], ["C", 0.8333, 0.8333, 0.0714], ["C", 0.6667, 1.0, 0.0714], ["C", 0.8333, 0.3333, 0.0714], ["C", 0.0, 0.6667, 0.0714], ["C", 0.0, 0.1667, 0.0714], ["Si", 0.1667, 0.5, 0.1145], ["Si", 0.3333, 0.8333, 0.1145], ["Si", 0.1667, 1.0, 0.1145], ["Si", 0.3333, 0.3333, 0.1145], ["Si", 0.5, 0.6667, 0.1145], ["Si", 0.5, 0.1667, 0.1145], ["Si", 0.6667, 0.5, 0.1145], ["Si", 0.8333, 0.8333, 0.1145], ["Si", 0.6667, 1.0, 0.1145], ["Si", 0.8333, 0.3333, 0.1145], ["Si", 0.0, 0.6667, 0.1145], ["Si", 0.0, 0.1667, 0.1145], ["C", 0.1667, 0.6667, 0.1288], ["C", 0.3333, 0.0, 0.1288], ["C", 0.1667, 0.1667, 0.1288], ["C", 0.3333, 0.5, 0.1288], ["C", 0.5, 0.8333, 0.1288], ["C", 0.5, 0.3333, 0.1288], ["C", 0.6667, 0.6667, 0.1288], ["C", 0.8333, 0.0, 0.1288], ["C", 0.6667, 0.1667, 0.1288], ["C", 0.8333, 0.5, 0.1288], ["C", 0.0, 0.8333, 0.1288], ["C", 0.0, 0.3333, 0.1288], ["Si", 0.1667, 0.6667, 0.1717], ["Si", 0.3333, 0.0, 0.1717], ["Si", 0.1667, 0.1667, 0.1717], ["Si", 0.3333, 0.5, 0.1717], ["Si", 0.5, 0.8333, 0.1717], ["Si", 0.5, 0.3333, 0.1717], ["Si", 0.6667, 0.6667, 0.1717], ["Si", 0.8333, 0.0, 0.1717], ["Si", 0.6667, 0.1667, 0.1717], ["Si", 0.8333, 0.5, 0.1717], ["Si", 0.0, 0.8333, 0.1717], ["Si", 0.0, 0.3333, 0.1717], ["C", 1.0, 0.5, 0.1859], ["C", 0.1667, 0.8333, 0.1859], ["C", 0.0, 0.0, 0.1859], ["C", 0.1667, 0.3333, 0.1859], ["C", 0.3333, 0.6667, 0.1859], ["C", 0.3333, 0.1667, 0.1859], ["C", 0.5, 0.5, 0.1859], ["C", 0.6667, 0.8333, 0.1859], ["C", 0.5, 1.0, 0.1859], ["C", 0.6667, 0.3333, 0.1859], ["C", 0.8333, 0.6667, 0.1859], ["C", 0.8333, 0.1667, 0.1859], ["Si", 1.0, 0.5, 0.2289], ["Si", 0.1667, 0.8333, 0.2289], ["Si", 0.0, 0.0, 0.2289], ["Si", 0.1667, 0.3333, 0.2289], ["Si", 0.3333, 0.6667, 0.2289], ["Si", 0.3333, 0.1667, 0.2289], ["Si", 0.5, 0.5, 0.2289], ["Si", 0.6667, 0.8333, 0.2289], ["Si", 0.5, 1.0, 0.2289], ["Si", 0.6667, 0.3333, 0.2289], ["Si", 0.8333, 0.6667, 0.2289], ["Si", 0.8333, 0.1667, 0.2289], ["C", 0.1667, 0.6667, 0.2433], ["C", 0.3333, 0.0, 0.2433], ["C", 0.1667, 0.1667, 0.2433], ["C", 0.3333, 0.5, 0.2433], ["C", 0.5, 0.8333, 0.2433], ["C", 0.5, 0.3333, 0.2433], ["C", 0.6667, 0.6667, 0.2433], ["C", 0.8333, 0.0, 0.2433], ["C", 0.6667, 0.1667, 0.2433], ["C", 0.8333, 0.5, 0.2433], ["C", 0.0, 0.8333, 0.2433], ["C", 0.0, 0.3333, 0.2433], ["H", 0.1667, 0.6667, 0.2676], ["H", 0.3333, 0.0, 0.2676], ["H", 0.1667, 0.1667, 0.2676], ["H", 0.3333, 0.5, 0.2676], ["H", 0.5, 0.8333, 0.2676], ["H", 0.5, 0.3333, 0.2676], ["H", 0.6667, 0.6667, 0.2676], ["H", 0.8333, 0.0, 0.2676], ["H", 0.6667, 0.1667, 0.2676], ["H", 0.8333, 0.5, 0.2676], ["H", 0.0, 0.8333, 0.2676], ["H", 0.0, 0.3333, 0.2676], ["O", 0.9193, 0.7575, 0.7703], ["Zr", 0.7977, 0.9941, 0.688], ["O", 0.0455, 0.4142, 0.7132], ["O", 0.0068, 0.1171, 0.9041], ["O", 0.6896, 0.7845, 0.7687], ["O", 0.4126, 0.9335, 0.7458], ["O", 0.2803, 0.5084, 0.7808], ["Zr", 0.7957, 0.3048, 0.9321], ["O", 0.6758, 0.3097, 0.898], ["Zr", 0.8966, 0.9325, 0.7548], ["O", 0.6479, 0.3104, 0.8431], ["O", 0.9942, 0.4841, 0.6597], ["O", 0.3207, 0.0867, 0.8099], ["O", 0.8374, 0.1679, 0.9628], ["La", 0.4768, 0.8643, 0.9206], ["Zr", 0.2309, 0.4821, 0.6921], ["O", 0.5015, 0.9892, 0.6599], ["Zr", 0.1585, 0.5092, 0.9312], ["O", 0.3391, 0.6432, 0.726], ["O", 0.7993, 0.5167, 0.7104], ["Zr", 0.0934, 0.9907, 0.8213], ["O", 0.6367, 0.1908, 0.7056], ["O", 0.8136, 0.6101, 0.8418], ["La", 0.519, 0.3193, 0.8035], ["Zr", 0.6707, 0.1589, 0.8656], ["O", 0.1224, 0.7276, 0.7362], ["Zr", 0.6541, 0.4704, 0.8723], ["Zr", 0.8463, 0.0105, 0.9311], ["O", 0.1279, 0.1595, 0.8428], ["O", 0.252, 0.0564, 0.7165], ["O", 0.9777, 0.1025, 0.7192], ["La", 0.0777, 0.613, 0.8609], ["O", 0.8279, 0.6675, 0.9641], ["O", 0.4888, 0.197, 0.7564], ["O", 0.8756, 0.9077, 0.8112], ["O", 0.8264, 0.8308, 0.7126], ["O", 0.8073, 0.0704, 0.7727], ["Zr", 0.7526, 0.6722, 0.805], ["O", 0.0432, 0.5298, 0.7795], ["O", 0.3198, 0.6514, 0.6611], ["O", 0.4649, 0.9907, 0.8754], ["O", 0.9895, 0.4799, 0.9617], ["O", 0.681, 0.3484, 0.66], ["Zr", 0.6657, 0.9125, 0.8052], ["O", 0.3307, 0.1825, 0.9616], ["O", 0.3253, 0.1751, 0.6606], ["O", 0.4805, 0.4554, 0.8468], ["O", 0.3174, 0.7241, 0.8379], ["O", 0.6791, 0.8159, 0.6608], ["O", 0.7445, 0.4964, 0.7828], ["Zr", 0.4881, 0.6241, 0.7544], ["Zr", 0.3483, 0.3455, 0.9356], ["O", 0.1057, 0.0505, 0.7735], ["O", 0.1874, 0.3562, 0.9633], ["La", 0.4989, 0.3036, 0.7021], ["O", 0.8012, 0.612, 0.9027], ["O", 0.3224, 0.6627, 0.9615], ["Zr", 0.1545, 0.1401, 0.6905], ["O", 0.5226, 0.4649, 0.9095], ["Zr", 0.8425, 0.3636, 0.6914], ["Zr", 0.7135, 0.6505, 0.688], ["O", 0.9819, 0.9974, 0.9627], ["O", 0.8487, 0.6686, 0.6571], ["O", 0.2291, 0.8429, 0.7918], ["O", 0.6756, 0.3352, 0.963], ["O", 0.6089, 0.7419, 0.832], ["O", 0.6609, 0.964, 0.7197], ["O", 0.8234, 0.3173, 0.7466], ["Zr", 0.0612, 0.2641, 0.8703], ["O", 0.1627, 0.3179, 0.6598], ["O", 0.4901, 0.9933, 0.9619], ["O", 0.9913, 0.011, 0.6603], ["O", 0.2289, 0.6794, 0.9042], ["O", 0.8332, 0.1724, 0.6619], ["O", 0.6682, 0.8316, 0.9632], ["Zr", 0.3564, 0.9254, 0.8339], ["O", 0.7004, 0.8234, 0.9089], ["O", 0.5228, 0.5082, 0.6618], ["O", 0.2345, 0.3978, 0.9065], ["La", 0.3258, 0.8557, 0.6936], ["O", 0.1485, 0.8661, 0.8488], ["O", 0.5217, 0.5343, 0.7918], ["Zr", 0.286, 0.0145, 0.7611], ["Zr", 0.9093, 0.5698, 0.753], ["O", 0.2707, 0.3348, 0.7131], ["O", 0.1795, 0.4532, 0.8462], ["Zr", 0.6868, 0.6498, 0.9319], ["O", 0.8641, 0.1923, 0.8521], ["O", 0.4645, 0.7749, 0.7854], ["O", 0.9802, 0.4033, 0.9027], ["O", 0.5809, 0.0363, 0.8206], ["O", 0.5634, 0.5444, 0.7229], ["O", 0.1655, 0.8416, 0.6597], ["La", 0.0299, 0.3096, 0.7628], ["Zr", 0.3876, 0.5714, 0.8254], ["O", 0.4983, 0.5073, 0.964], ["Zr", 0.6372, 0.1103, 0.7452], ["Zr", 0.2463, 0.6949, 0.7668], ["O", 0.7208, 0.1005, 0.9109]]}, "definitions": "The barrier for holes is the channel's valence edge less the insulator's, and that for electrons is the insulator's conduction edge less the channel's. By our own rule, the glass's valence edge passes over one filled level for every 20 anions, which in oxides usually puts it 0.2 to 0.7 eV under the highest, and with nitrogen can put it further. Its conduction edge passes over up to as many empty levels that are spread over fewer than ten atoms.", "run_times": ["r²SCAN and HSE06 on the channel's crystal (8 atoms): 8 s on 16 vCPUs (Intel Xeon).", "melt, quench and vibrations of the glass with PET-MAD, 6 runs (87 atoms): 1,608 to 2,473 s each on 4 vCPUs (AMD EPYC).", "r²SCAN relaxation of the glass in the DFT code, 6 runs (87 atoms): 138 to 310 s each on 16 vCPUs (AMD EPYC, Intel Xeon).", "levels of the glass in the DFT code, once with HSE06 and twice with dielectric-dependent PBE0, 6 runs (87 atoms): 218 to 367 s each on 16 vCPUs (AMD EPYC, Intel Xeon).", "melt and quench of the insulator on the channel with PET-MAD, 10 runs (267 atoms): 582 to 2,076 s each on 16 vCPUs (AMD EPYC, Intel Xeon).", "r²SCAN relaxation of the stack in the DFT code, 10 runs (363 atoms): 183 to 547 s each on 16 vCPUs (Intel Xeon)."]}